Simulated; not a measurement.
{"formula": "BaHf(BO3)2", "space_group": "R-3c", "property": "Bader charges", "method": {"name": "r²SCAN, with Bader's analysis of the density", "program": "our DFT code", "known_error": "In our tests on over 100 crystals, our DFT code's and VASP's mean charges of an element differed by 0.01 e in the median, and by about 0.3 e at most, in perchlorates, where our DFT code's match a calculation with all the electrons."}, "notes": ["A Bader charge is not an oxidation state: in a salt it's usually smaller, and in an alloy it also counts how the atoms share the space.", "Our own script averages the atoms' charges, and gives any maximum of the density on a bond between two like atoms of a non-metal or metalloid to those atoms.", "The values leave out spin–orbit coupling.", "The remaining notes are on the crystal's structure and ground state.", "The gap in r²SCAN is typically 20 to 30% too narrow, by our tests."], "values": {"mean_charges_e": {"Ba": 1.69, "Hf": 2.8, "B": 2.42, "O": -1.55}, "mean_basin_volumes_Å3": {"Ba": 24.5, "Hf": 9.8, "B": 1.6, "O": 15.4}}, "structure": {"cell": {"a": 5.155, "c": 33.951}, "sites": [["Ba", "6a", 0, 0, 0.25], ["Hf", "6b", 0, 0, 0], ["B", "12c", 0, 0, 0.1312], ["O", "36f", 0.0334, 0.4594, 0.2971]], "relaxed_in": "r²SCAN", "starting_structure": "a measured one from the Crystallography Open Database"}, "ground_state": {"method": "r²SCAN", "program": "our DFT code", "energy_above_hull_meV_per_atom": 0, "magnetic_order": "none"}, "notes_on_the_results": {"notes": ["The remaining notes are on the crystal's structure and ground state.", "The crystal's relaxation began in space group R3c with 20 atoms in the primitive cell, and ended within 0.03 Å of the higher symmetry of space group R-3c."]}, "run_times": {"this_property": ["Our DFT code, r²SCAN single point with Bader charges (20 atoms, 196 k-points): 25 s on 4 vCPUs (AMD EPYC)."]}}